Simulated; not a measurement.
{"formula": "LaIn4", "space_group": "Imma", "property": "Bader charges", "method": {"name": "r²SCAN, with Bader's analysis of the density", "program": "our DFT code", "known_error": "In our tests on over 100 crystals, our DFT code's and VASP's mean charges of an element differed by 0.01 e in the median, and by about 0.3 e at most, in perchlorates, where our DFT code's match a calculation with all the electrons."}, "notes": ["Sites are numbered by element in the order of the structure's list, and are given only where an element's atoms differ by 0.05 e or more.", "A Bader charge is not an oxidation state: in a salt it's usually smaller, and in an alloy it also counts how the atoms share the space.", "Our own script averages the atoms' charges, and gives any maximum of the density on a bond between two like atoms of a non-metal or metalloid to those atoms.", "Electrons between the atoms, as in an electride, count as an atom's unless the density has a maximum there."], "structure": {"cell": {"a": 4.91, "b": 7.006, "c": 15.539}, "sites": [["La", "4e", 0, 0.25, 0.3878], ["In", "4a", 0, 0, 0], ["In", "4e", 0, 0.25, 0.6047], ["In", "8h", 0, 0.0308, 0.8025]], "relaxed_in": "r²SCAN", "starting_structure": "a calculated one, made by putting other elements into a structure from the Materials Project or the Crystallography Open Database and relaxing it with the learned potential PET-OMat"}, "values": {"mean_charges_e": {"La": 1.3, "In": -0.33}, "charges_of_unlike_sites_e": {"In1": -0.35, "In2": -0.26, "In3": -0.35}, "mean_basin_volumes_Å3": {"La": 24.8, "In": 27.2}}, "ground_state": {"method": "r²SCAN", "program": "our DFT code", "energy_above_hull_meV_per_atom": 6, "magnetic_order": "none"}, "run_times": {"this_property": ["Our DFT code, r²SCAN single point with Bader charges (10 atoms, 320 k-points): 38 s on 4 vCPUs (AMD EPYC)."]}}